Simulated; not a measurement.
{"formula": "LaRuSn2", "space_group": "Cmcm", "property": "orbital make-up of the electronic states", "method": {"name": "r²SCAN, with Löwdin's projections of the states", "program": "our DFT code", "known_error": "In our tests on 61 crystals, our DFT code and VASP agreed within 0.05 eV on a centre and 1 point on a share nine times in ten, but another choice of orbitals often changes a share by 10 to 60% of itself, and typically moves a centre by 0.1 eV, or by 0.3 for an early metal's d and 0.7 for a metal's p."}, "notes": ["Our DFT code projects the states on free atoms' orbitals, made orthogonal by Löwdin's method, and our own script averages over energy, so counts and shares are approximate.", "A shell's centre is the mean energy of the middle 80% of its filled states, over all its element's atoms, and its marks are the means around their 10% and 90% points. Its count includes its share of the bonds, so a formally empty shell has one too.", "Energies are from the Fermi level, and states are counted down to −12 eV, or −17 for La 5d, Sn 5s and Sn 5p. A shell may have gaps between its marks, so its centre is a mean and needn't be a level. Weight in a distant band can pull a mark far out, and the centre too.", "Densities of states are of both spins, and are converged to about 5%, except beside narrow peaks and in dips. Those at the Fermi level are averaged over about 0.1 eV, so beside a steep edge they take in its tail.", "The rest of the states lies in shells that aren't named, such as most elements' outer s, or in no orbital, as between the atoms. Most metals' empty p shells aren't projected on, so their neighbours' counts and shares take in part of that weight.", "The d shell of La is wide enough to take in part of the neighbours' states, so its weight in the filled states and at the Fermi level can be too high.", "The f shell of La is empty in the free atom, so its count is mixed in from other states, and its weight in the filled states and at the Fermi level depends much on the projection.", "These states are calculated without spin–orbit coupling, which would split Sn 5p."], "caution": "The crystal's structure or ground state is in some doubt; see the notes after the results.", "values": {"filled_shells": {"La 5d": {"electrons_per_atom": 2.0, "centre_eV": -2.14, "lower_mark_eV": -6.7, "upper_mark_eV": -0.3}, "La 4f": {"electrons_per_atom": 0.2, "centre_eV": -1.31, "lower_mark_eV": -4.1, "upper_mark_eV": -0.1}, "Ru 4d": {"electrons_per_atom": 7.6, "centre_eV": -1.75, "lower_mark_eV": -3.7, "upper_mark_eV": -0.5}, "Sn 5s": {"electrons_per_atom": 1.3, "centre_eV": -7.7, "lower_mark_eV": -9.3, "upper_mark_eV": -4.2}, "Sn 5p": {"electrons_per_atom": 2.6, "centre_eV": -2.73, "lower_mark_eV": -5.9, "upper_mark_eV": -0.6}}, "states_at_the_fermi_level_per_eV_per_atom": 0.75, "mean_states_per_eV_per_atom_in_ranges_from_the_fermi_level": {"−1.5 to 0 eV": 1.04, "−0.3 to 0 eV": 0.82, "0 to 0.3 eV": 0.63, "0 to 1.5 eV": 0.49}, "shares_at_the_fermi_level_percent": {"Ru 4d": 37, "Sn 5p": 26, "La 5d": 25, "La 4f": 4, "Sn 5s": 3, "the rest": 5}, "states_at_the_fermi_level_per_eV_per_atom_of_its_element": {"La 5d": 0.75, "La 4f": 0.11, "Ru 4d": 1.12, "Sn 5s": 0.053, "Sn 5p": 0.4}}, "structure": {"cell": {"a": 4.552, "b": 19.085, "c": 4.612}, "sites": [["La", "4c", 0, 0.1135, 0.25], ["Ru", "4c", 0, 0.3221, 0.25], ["Sn", "4c", 0, 0.4558, 0.25], ["Sn", "4c", 0, 0.7494, 0.25]], "relaxed_in": "r²SCAN", "starting_structure": "a calculated one from the Alexandria database"}, "ground_state": {"method": "r²SCAN", "program": "our DFT code", "energy_above_hull_meV_per_atom": 53, "magnetic_order": "none"}, "notes_on_the_results": {"notes": ["Within 1.5 eV of the Fermi level the density of states, per eV and atom and averaged over about 0.1 eV, is highest (1.54) at −1.15 eV. It stays above half of that from −1.68 to −0.38 eV, which reaches beyond those 1.5 eV. Within 1.5 eV of the Fermi level it is lowest (0.39) at +1.15 eV.", "The remaining notes are on the crystal's structure and ground state.", "Another structure of this formula, one from Alexandria in space group Cmcm too but with its atoms arranged differently, lies 35 meV per atom below the crystal."]}, "run_times": {"this_property": ["Our DFT code, r²SCAN single point with density of states (8 atoms, 8×8×8 k-mesh, 3,150-point k-mesh for the density of states): 19 s on 16 vCPUs (AMD EPYC)."]}}